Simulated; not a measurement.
{"formula": "GaP", "space_group": "F-43m", "property": "sound speeds, the Debye temperature, and rough estimates of the thermal conductivity", "method": {"name": "Christoffel's equation for sound, starting from the crystal as relaxed in RPBE", "program": "dft", "run_in": "RPBE", "by_quantity": ["Debye temperature, longitudinal speed of sound, transverse speed of sound: RPBE, from the elastic constants"], "in_general": "The elastic constants, from strained cells in the ground state's own method, give the speeds and the Debye temperature. Cahill's model gives the conductivity of a glass, and Slack's formula a rough one for the crystal, with no scattering calculated and the anharmonicity guessed from Poisson's ratio. In our test on 51 measured crystals, with r²SCAN's elastic constants, Slack's was typically off by a factor of 2.6, either way. The ground state's own program gives the stresses. Our own scripts fit the elastic constants to them, and apply the published formulas."}, "structure": {"cell": {"a": 5.555}, "sites": [["Ga", "4a", 0, 0, 0], ["P", "4c", 0.25, 0.25, 0.25]], "relaxed_in": "RPBE", "starting_structure": "a measured one from the Crystallography Open Database"}, "values": {"longitudinal_sound_speed_of_a_polycrystal_in_km/s": 5.94, "shear_sound_speed_of_a_polycrystal_in_km/s": 3.57, "Debye_mean_of_the_sound_speeds_in_km/s": 3.93, "highest_sound_speed_in_any_direction_in_km/s": 6.28, "lowest_sound_speed_in_any_direction_in_km/s": 3.03, "acoustic_impedance_of_a_polycrystal_in_MRayl": 23.2, "Debye_temperature_from_the_elastic_constants_in_K": 421, "least_lattice_thermal_conductivity_at_300_K_by_Cahill's_model_in_W/(m_K)": 0.84, "lattice_thermal_conductivity_at_300_K_by_Slack's_formula_in_W/(m_K)": 39.3}, "notes_on_the_results": {"notes": ["Sound, from the elastic constants by the DFT code's RPBE: in a polycrystal 5.94 km/s lengthwise and 3.57 in shear, from a bulk modulus of 71.0 GPa, a shear modulus of 49.8 GPa and a density of 3.90 g/cm³. Its acoustic impedance is 23.2 MRayl.", "The three waves' speeds in km/s are 5.52, 4.00 and 4.00 along a. Over all directions they range from 3.03 to 6.28.", "Debye temperature: 421 K, from a mean speed of 3.93 km/s, which is over the single crystal's directions and weights the slowest waves most.", "Cahill's model gives 0.84 W/(m K) at 300 K for the conductivity that its lattice would have as a glass, which is roughly the least that it could have.", "Slack's formula gives 39 W/(m K) at 300 K, for 2 atoms in the primitive cell and a Grüneisen parameter of 1.35, which is only guessed from Poisson's ratio, 0.22. No scattering of phonons was calculated."]}, "run_times": {"this_calculation": ["RPBE relaxation in a fixed cell for the elastic constants, 2 runs (2 atoms, 432 k-points, 3 steps): 3 to 4 s each on 4 vCPUs (Intel Xeon)."]}}